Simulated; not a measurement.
{"formula": "LiTbSe2", "space_group": "R-3m", "property": "dielectric response", "method": {"name": "r²SCAN perturbation theory, at 0 K", "program": "our DFT code", "known_error": "In our tests against measurements, in r²SCAN, electronic permittivities of main-group and closed-shell compounds were typically 4% too high (65 crystals), and static ones under 20 were 4% off (85, mostly measured at room temperature), but no tested crystal had 4f in the core without being an oxide."}, "notes": ["The indices and the reflectance, at normal incidence, hold well below the gap and above the vibrations, and the polarisability is by Clausius and Mossotti's relation. A single permittivity is a mean over directions, and the single index and the reflectance follow from the mean electronic permittivity. The principal indices are listed lowest first, and the birefringence is their spread.", "Tensors have x along a and y in the plane of a and b, and a Born tensor is that of the atom at its site's listed position, with a row for each direction of the field.", "The listed frequencies are harmonic, at Γ and transverse, with each degenerate set given once. Stability away from Γ wasn't calculated.", "The remaining notes are on the crystal's structure and ground state.", "Tb is calculated as trivalent, with its 4f electrons held in the core, so their moment and levels are left out. Its PAW file is pslibrary's, regenerated with an added f projector that was set by agreement with VASP.", "The gap in r²SCAN is typically 20 to 30% too narrow, by our tests."], "caution": "The crystal's structure or ground state is in some doubt; see the notes after the results.", "structure": {"cell": {"a": 4.074, "c": 19.484}, "sites": [["Li", "3a", 0, 0, 0], ["Tb", "3b", 0, 0, 0.5], ["Se", "6c", 0, 0, 0.2507]], "relaxed_in": "r²SCAN", "starting_structure": "a calculated one from the Materials Project"}, "values": {"static_permittivity": 19.6, "electronic_permittivity": 6.13, "ionic_permittivity": 13.4, "refractive_index": 2.47, "principal_refractive_indices": [2.319, 2.55, 2.55], "birefringence": 0.231, "reflectance_below_the_gap": 0.18, "electronic_polarisability_Å3_per_formula_unit": 14.1, "static_permittivity_tensor": [[20.8, 0, 0], [0, 20.8, 0], [0, 0, 17.1]], "electronic_permittivity_tensor": [[6.5, 0, 0], [0, 6.5, 0], [0, 0, 5.38]], "born_charges_e": [{"site": "Li", "mean": 1.42, "tensor": [[1.26, 0, 0], [0, 1.26, 0], [0, 0, 1.74]]}, {"site": "Tb", "mean": 3.63, "tensor": [[4.28, 0, 0], [0, 4.28, 0], [0, 0, 2.32]]}, {"site": "Se", "mean": -2.53, "tensor": [[-2.77, 0, 0], [0, -2.77, 0], [0, 0, -2.03]]}], "infrared_active_frequencies_cm-1": [117, 143, 148, 248], "permittivity_that_each_adds": [2.28, 3.41, 7.25, 0.51], "other_optical_frequencies_cm-1": [131, 170], "highest_polar_longitudinal_frequency_cm-1": 311}, "ground_state": {"method": "r²SCAN", "program": "our DFT code", "energy_above_hull_meV_per_atom": 0, "magnetic_order_without_4f_moments": "none"}, "notes_on_the_results": {"notes": ["Of the 13.4 that the ions add to the mean permittivity, 7.25 comes from the vibration at 148 cm⁻¹ (kinetic energy 81% Li and 15% Se), 3.41 from that at 143 cm⁻¹ (45% Se, 33% Tb and 22% Li) and 2.28 from that at 117 cm⁻¹ (47% Tb, 36% Se and 17% Li). The polar vibrations' mean frequency, weighted by what each adds and taken over inverse squares, is 141 cm⁻¹.", "The lowest optical vibration's kinetic energy is 47% Tb, 36% Se and 17% Li, and the highest one's 76% Li and 18% Tb.", "The structure's symmetry forbids piezoelectricity.", "The remaining notes are on the crystal's structure and ground state.", "Learned potentials relaxed some other structures of this formula and put them higher, and DFT didn't calculate them, so one may still be lower."]}, "run_times": {"this_property": ["Our DFT code, r²SCAN DFPT Γ-point phonons, permittivity and Born charges with their ground state (4 atoms, 108 k-points, 864-point k-mesh for the field's response in a reduced basis, 1,176-point k-mesh for the sum of the electric susceptibility): 3.1 min on 4 vCPUs (Intel Xeon 6975P-C).", "Our DFT code, r²SCAN DFPT Γ-point phonons with their ground state (4 atoms, 392 k-points): 1.7 min on 4 vCPUs (Intel Xeon 6975P-C).", "Together these used 19 vCPU-minutes."]}}